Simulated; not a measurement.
{"film": "amorphous In–Si oxide (In:Si = 14:1)", "defect": "one added H", "series": "Added H atoms in amorphous In–Si oxide (In:Si = 14:1), from site to site", "method": "Plane-wave PAW DFT in our DFT code, at the one k-point (¼, ¼, ¼) and at the film's own fixed lattice. r²SCAN found the structures, with the middle of a smooth cutoff at 330 eV in the searches and then at 540 eV. HSE06, DD-PBE0 and HISS are single points at those structures, at 510 eV. DD-PBE0 has 1/ε∞ = 0.252 of exact exchange, by the film's calculated ε∞, and HISS is a double range-separated hybrid. An even number of electrons was relaxed without spin, and then tested for a lower magnetic state in r²SCAN, but in the hybrids only at saddles with a narrow gap. \"HSE06, relaxed\" is no single point, but has each structure converged again in HSE06. At each charge DFT relaxed starting structures about the site, and for a full shell that stayed there a learned potential proposed more. The lowest form at the site was taken, which needn't be the lowest in the cell. Where hops were searched, it then settled, step by step, into any lower minimum that it reaches with its electrons kept, either over less than 0.2 eV or, if that minimum is no hop away, by a way no higher than its lowest hop. Values are for the settled form unless they say otherwise. H was searched throughout one sphere, of radius 3.5 Å about an O, so its forms lie at different places. At +1 it's a hydroxyl. At −1 it was searched as H⁻ on metal, and separately as a hydroxyl beside two electrons that metals trap within 4.2 Å of the H, and a level takes the lower of those in each method unless it says otherwise. That second search mostly began by drawing two metals together as the O between them made way, or by making room for a lone pair on any Sn, Sb or Ge. It had no learned potential, hops or settling, so how fast its form arises is unknown, and charge 0 wasn't started from it. A formation energy has the Fermi level at the conduction edge, counts O from ½O₂ and H from ½H₂ at rest, and has Kumagai and Oba's correction for a charge's images. A level (q/q′) is the Fermi level at which those charges tie. Levels are counted from the same method's conduction edge in the perfect cell, with its atoms at rest, so a negative one is in the gap and a positive one in the band. That edge is at Γ, from a 2×2×2 mesh. Electrons that spread over more than a quarter of the atoms are the band's, and give no value. Atoms' shares and charges, lengths and harmonic wavenumbers are r²SCAN's. A free energy adds the ideal gas and three modes for each atom that comes or goes, and no other change in the film's vibrations or edges. To see whether the glass itself had relaxed, each full shell's form was undone, with any missing O put back in the best of up to 25 holes. A form one hop away wasn't, and may include such a gain. It's the end of one of the lowest few hops, and others may end lower. A metal counts as bonded to O and to H within 2.65 and 2.45 Å for In and 2.15 and 1.95 Å for Si. A bond to O is broken or made if it passes that by 0.15 Å on both sides. Coordinates are in Å from the O, the vacant site, the H or the middle of two H.", "film's_making": "The film is modelled by 6 cubic and periodic cells of 152 atoms, with no surface and no hydrogen of their own. They're fully oxidised (In at +3, Si at +4), so no cation dopes them, and they have no carriers. A learned potential cooled each from a melt, at 30 K/ps from 1,900 to 700 K, at no pressure. Its cations began mixed at random, and cells so small can't show whether they would separate. 1 more of this film's cells was dropped for beginning to crystallise. r²SCAN relaxed the cells to zero pressure, though a cube keeps a shear stress, mostly of 1 to 2 GPa, and aged them: it put a vacancy (neutral, and +2) or a proton at each O, or a hydride beside each metal atom, relaxed, undid that and relaxed again, and kept forms that were over 0.04 eV lower with no O–O or metal–metal bond. A wider search can still find lower ones. A sputtered or ALD film isn't made so, and its structure may differ.", "known_errors": "A random sample of defects was repeated, across some tens of amorphous oxides of In or Sn with various other cations. At the same structures, 34 r²SCAN levels differed in VASP by 0.03 eV, and 70 formation energies by 0.05 (root mean squares; 2 and 4% of the gap). From each method's conduction edge, 136 levels lay on average 0.53 eV higher in r²SCAN than in the RPA with G₀W₀'s edge, and 0.38 higher in HSE06 (20 and 14% of G₀W₀'s gap). DD-PBE0's and HISS's differed from the RPA's by 2 and 4% of it (root mean squares), though their gaps are 19 and 23% wider. None of those was a one-electron level, or that of a hydroxyl's own search. At 16 sites in ten oxides with other cations than In, Ga and Zn, about 50% more starts were added to r²SCAN's search for a hydroxyl at −1. Fourteen kept their energy within 0.05 eV. One came out 0.09 eV higher, and one 0.74 lower, which lowers its level by about a third of r²SCAN's gap. The following tests are of the same methods in amorphous In–Ga–Zn oxides. At 34 sites r²SCAN's search was repeated with twice the effort and another seed. Of their 60 forms, 49 kept their energy within 0.05 eV. Seven came out lower, by up to 0.4 eV (about 30% of r²SCAN's gap), and four higher, by up to 0.75. Forms in five compositions were relaxed again in cells eight times as large, in r²SCAN at the lower cutoff and with no new search. Some bare vacancies then gave their electrons to the band, and fell by 0.4 to 1.5 eV (30% of r²SCAN's gap or more), so the small cell can hold forms that a film wouldn't. They were all three neutral ones whose filled level lay within 0.3 eV of the conduction edge, three of 13 from there to 0.7, and seven of nine at +1 within 0.6, but none of 13 deeper forms. With electrons kept at the defect, 39 levels moved by 0.05 eV (root mean square; 4% of that gap), and 81 formation energies by 0.06, but 20 others, in which more than five atoms move over 0.5 Å, by 0.18 (15%). Those tests were made before the hydroxyl was searched at −1. With about twice the starts its energy stayed within 0.05 eV at 17 of 24 sites, fell at six, by up to 0.3 eV (about 25% of r²SCAN's gap), and rose at one, by 0.4. A site then also starts from the whole cell's other minima, which lowered about one in eight, by a median of 0.3 eV and up to 1.2. Others may be missed by as much. In cells eight times as large, 20 forms with two electrons trapped beside one H were relaxed again too. Five of the nine whose filled level lay over r²SCAN's conduction edge or within 0.3 eV of it gave them to the band, but none of 11 deeper ones. With their electrons kept, their levels moved by 0.05 eV (root mean square; 3% of r²SCAN's gap). With the hydroxyl, 13 r²SCAN levels differed in VASP by 0.02 eV (2% of the gap), and 11 lay on average 0.57 eV over the RPA's, HSE06's 0.36 over, DD-PBE0's 0.04 under and HISS's 0.06 over (19, 12, 1 and 2% of G₀W₀'s gap). The correction for images puts its whole charge at the H, which by a model of two point charges lowers its level by about 0.02 eV.", "lab_check": "Nothing that this method gives for defects in this film has been checked against measurements. Against six measured amorphous oxides with Sn or Mg, HSE06's gaps were on average 31% too narrow, and HISS's and DD-PBE0's 12 and 15% off (root mean squares). What follows is of the same method in oxides of In, Ga and Zn alone. We found no measured thermodynamic level or formation energy of this defect in an amorphous film, so those and their trends with composition are unchecked. r²SCAN and HSE06 make H a shallow donor in crystalline ZnO, In₂O₃ and β-Ga₂O₃, as H or muonium is observed to be, while DD-PBE0 and HISS put its (+1/−1) level 0.3 eV under β-Ga₂O₃'s conduction edge. In dense amorphous InGaZnO₄ each method makes the lowest H⁺ stabler than the lowest H⁻ up to the conduction edge, in all eight cells, and in HSE06 no neutral atom was stable at any of 58 sites, as measured carriers and muons imply. A hydroxyl beside two trapped electrons, which was searched after that check, is stabler than the cell's lowest H⁺ at the edge in one of them in DD-PBE0 and HISS, and in none in r²SCAN or HSE06. With no bar set, H⁻'s filled level there (at the 50 or so sites where it stood out from the valence band) was on average 27% shallower in HSE06 than a measured state that grows with H but may be OH's, and 3 to 6% deeper in HISS and DD-PBE0. Five of hydrogen's harmonic wavenumbers in crystalline ZnO and In₂O₃ were 5.3% from measured ones in r²SCAN (root mean square, with the stretches' anharmonicity taken out), which just misses our bar of 5%. HSE06's gap of amorphous InGaZnO₄ is 21% under measured ones, and DD-PBE0's and HISS's are 8 to 9% over.", "cell": {"atoms": "In56 Si4 O92", "side_Å": 12.6, "film's_density_g/cm³": 6.66}, "site": "cell 2, site 125, an O that was chosen at random, apart from its cell's others", "cell's_gap_eV": {"r²SCAN": 1.2, "HSE06": 2.15, "DD-PBE0": 2.86, "HISS": 3.07, "HSE06, relaxed": 2.23}, "calculated_static_permittivity_in_the_correction": 15.2, "charges": [{"charge": "+1", "starting_structures": "58, of which 19 went to another place or bonding", "hydrogen_is": "a hydroxyl", "hydrogen": [{"nearest_O_Å": 1.012, "next_O_Å": 1.53, "between_those_O_Å": 2.53, "nearest_O's_metals": "In at 2.17 Å (6 O), In at 2.17 Å (6 O), In at 2.19 Å (5 O)", "Bader_charge_e": 0.65}], "from_the_chosen_site_Å": 2.7, "film's_change": {"furthest_move": "O by 0.27 Å"}, "atoms_within_3.5_Å_xyz": "H 0.00 0.00 0.00; O 0.00 -0.40 0.93; O -0.10 0.78 -1.31; O 1.23 -1.89 -1.11; In 0.77 1.28 2.08; In 1.68 -1.79 0.93; In -1.84 -1.52 1.20; O -2.66 0.16 0.22; O 1.72 2.03 0.35; Si 1.15 0.97 -2.38; In -2.11 0.21 -1.89; In -0.25 3.02 -0.91; O -0.85 2.87 1.16; O 2.22 -0.34 2.46; O 2.64 0.40 -2.08", "H's_wavenumbers_cm⁻¹": [2800, 1221, 1090], "formation_energy_eV": {"r²SCAN": -1.63, "HSE06": -1.47, "DD-PBE0": -1.16, "HISS": -1.07, "HSE06, relaxed": -1.42}, "of_which_the_images'_correction_in_r²SCAN_eV": 0.1}, {"charge": "0", "searched_without": "any start from the hydroxyl beside trapped electrons, which with one electron may be a form too, and the lowest", "starting_structures": "2, of which 2 gave electrons to the conduction band", "no_form": "r²SCAN found none here, and the hybrids weren't tried."}, {"charge": "−1", "searched_as": "H⁻ on metal", "starting_structures": "45, of which 2 went to another place or bonding and 19 gave electrons to the conduction band", "hydrogen_is": "H on metal", "hydrogen": [{"nearest_O_Å": 2.498, "its_metals": "In at 1.97 Å (5 O), In at 2.00 Å (5 O), In at 2.01 Å (5 O)", "Bader_charge_e": -0.5}], "from_the_chosen_site_Å": 2.42, "film's_change": {"furthest_move": "O by 0.97 Å", "move_over_0.5_Å": "2 O", "bonds_broken": "2 In–O"}, "atoms_within_3.5_Å_xyz": "H 0.00 0.00 0.00; In -0.62 1.54 -1.05; In -0.36 0.20 1.96; In 1.02 -1.48 -0.90; O -0.10 -0.02 -2.50; O -1.36 1.89 1.02; O -0.75 -2.42 -0.42; O 1.43 1.15 1.90; O 2.62 -0.31 -0.43; O 0.42 -1.73 2.20; O 1.18 2.62 -0.62; O -2.68 0.65 -1.06; O -2.41 -0.61 1.67; In -2.65 -1.59 -0.28; In 3.07 -0.05 1.63", "H's_wavenumbers_cm⁻¹": [1336, 1222, 695], "highest_filled_Kohn–Sham_level_with_over_8%_on_H,_where_near_or_over_the_valence_edge_eV": {"r²SCAN": -0.85, "HSE06": -1.63, "DD-PBE0": -2.33, "HISS": -2.44, "HSE06, relaxed": -1.66}, "formation_energy_eV": {"r²SCAN": 1.56, "HSE06": 1.47, "DD-PBE0": 1.15, "HISS": 1.07, "HSE06, relaxed": 1.44}, "of_which_the_images'_correction_in_r²SCAN_eV": 0.09, "to_add_for_a_free_energy_eV": {"for its H, against 0.05 bar of H₂": {"100 °C": 0.32}}}, {"charge": "−1", "searched_as": "a hydroxyl beside two trapped electrons", "starting_structures": "92, of which 61 gave electrons to the conduction band, 8 went to another place or bonding and 3 trapped their charge elsewhere in the film", "hydrogen_is": "a hydroxyl", "hydrogen": [{"nearest_O_Å": 0.997, "next_O_Å": 1.62, "between_those_O_Å": 2.46, "nearest_O's_metals": "In at 2.18 Å (6 O), In at 2.25 Å (5 O), In at 2.26 Å (6 O)", "Bader_charge_e": 0.62}], "trapped_electrons": {"of_the_highest_filled_level": "In with 4 O has 21% (and gains 0.57 e), In with 4 O has 19% (and gains 0.51 e)", "closest_of_those_metals": "In–In at 2.81 Å, against 3.61 in the perfect film"}, "from_the_chosen_site_Å": 1.56, "film's_change": {"furthest_move": "O by 2.25 Å", "move_over_0.5_Å": "6 O and 4 In", "bonds_broken": "9 In–O", "bonds_made": "6 In–O"}, "atoms_within_3.5_Å_xyz": "H 0.00 0.00 0.00; O -0.98 -0.10 -0.15; O 1.16 -0.70 0.89; O 1.11 0.58 -1.70; In -0.62 -1.69 1.41; In -0.85 0.02 -2.32; In -1.85 1.93 0.31; O 0.22 2.59 0.88; In 1.84 0.94 2.00; O -1.13 2.26 -1.62; In 1.01 2.68 -1.10; O 2.80 1.77 0.11; O -0.43 -0.70 3.24; O -2.34 1.24 2.15; In 2.75 -1.95 0.55", "H's_wavenumbers_cm⁻¹": [3089, 1144, 1019], "trapped_electrons'_Kohn–Sham_level_eV": {"r²SCAN": -0.31, "HSE06": -0.86, "DD-PBE0": -1.52, "HISS": -1.39, "HSE06, relaxed": -0.99}, "formation_energy_eV": {"r²SCAN": 0.67, "HSE06": 0.42, "DD-PBE0": 0.11, "HISS": 0.02, "HSE06, relaxed": 0.38}, "of_which_the_images'_correction_in_r²SCAN_eV": 0.09, "relaxed_at_+1,_in_r²SCAN_at_the_lower_cutoff": {"over_the_form_given_at_+1_eV": 1.79, "film's_furthest_atom_from_its_first_place_Å": 2.14}}], "level_(+1/−1)_from_the_conduction_edge_eV": {"r²SCAN": 1.15, "HSE06": 0.95, "DD-PBE0": 0.64, "HISS": 0.55, "HSE06, relaxed": 0.9}, "that_level_with_each_form_at_−1_eV": {"searched as H⁻ on metal": {"r²SCAN": 1.59, "HSE06": 1.47, "DD-PBE0": 1.16, "HISS": 1.07, "HSE06, relaxed": 1.43}, "searched as a hydroxyl beside two trapped electrons": {"r²SCAN": 1.15, "HSE06": 0.95, "DD-PBE0": 0.64, "HISS": 0.55, "HSE06, relaxed": 0.9}}, "stable_charge_at_the_conduction_edge,_before_any_hop": {"r²SCAN": "+1", "HSE06": "+1", "DD-PBE0": "+1", "HISS": "+1", "HSE06, relaxed": "+1"}, "those_methods_agree_on_it": true, "notes": ["In the second form at −1, the film doesn't go back once the defect is undone, but in r²SCAN stays 1.61 eV over where it began."], "note_on_the_runs": "A run of rough relaxations has up to four, with the time of all and the steps of the longest.", "run_times": ["rough r²SCAN relaxations of a search, in our DFT code, 58 runs (152 to 153 atoms): 66 to 2,058 s each on 4 vCPUs (AMD EPYC, Intel Xeon).", "relaxations with a learned potential, and not DFT, 2 runs (153 atoms): 5 to 7 s each on one shared H100.", "r²SCAN relaxation and single point, in our DFT code, 5 runs (152 to 153 atoms): 345 to 593 s each on 8 vCPUs (Intel Xeon).", "single points in HSE06, DD-PBE0, HISS, with the search for lower states, in our DFT code, 3 runs (153 atoms): 37 to 47 s each on one H100.", "HSE06 relaxation and single point, in our DFT code, 3 runs (153 atoms): 21 to 34 s each on one H100.", "r²SCAN force constants by finite differences, in our DFT code, 3 runs (153 atoms): 407 to 774 s each on 8 vCPUs (AMD EPYC, Intel Xeon).", "the molecule H₂ in each method, in our DFT code (2 atoms): 55 s on one H200.", "single points in HSE06, DD-PBE0, HISS, with the search for lower states, in our DFT code (152 atoms): 746 s on 16 vCPUs (AMD EPYC).", "HSE06 relaxation and single point, in our DFT code (152 atoms): 635 s on 16 vCPUs (Intel Xeon).", "single points in r²SCAN, HSE06, DD-PBE0, HISS, with the search for lower states, in our DFT code (152 atoms): 1,918 s on 32 vCPUs (AMD EPYC).", "single points in HSE06, with the search for lower states, in our DFT code (152 atoms): 38 s on one H100."]}